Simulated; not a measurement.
{"material": "amorphous Si₇₃H₂₇ at 2.068 g/cm³", "nominal_atomic_percent": {"H": 27.0, "Si": 73.0}, "how_its_cells_were_made": "Learned potentials (NEPs) cooled 6 melts of about 126 atoms (starting temperature 2000 to 2400 K) at 4.5 to 21 K/ps, at the stated density. Of several coolings of each, the amorphous one of lowest energy was annealed by the learned potential PET-MAD. The amorphous ones were 6 from NEP89. VASP, in r²SCAN+rVV10 without spin, then relaxed each glass's atoms at 0 K. Springs hindered gas molecules from forming while it was hot. The density is an input. So fast a quench leaves far more dangling bonds than a real film has, and the composition may really crystallise or unmix.", "cell": "Number 2 of 6. One cell's values scatter about the glass's.", "atoms_in_the_cell": {"H": 34, "Si": 92}, "structure": {"method": "A learned potential's quench, last relaxed in r²SCAN+rVV10 by our DFT code.", "cubic_cell_side_angstrom": 12.81, "positions_angstrom": {"H": [[12.33, 4.07, 3.2], [6.37, 5.2, 9.38], [10.93, 7.44, 3.61], [6.34, 2.22, 2.44], [8.47, 7.16, 11.12], [7.84, 4.75, 4.7], [7.78, 10.15, 12.71], [12.25, 6.04, 4.61], [9.75, 5.04, 2.31], [7.8, 5.21, 12.07], [12.78, 7.43, 11.27], [8.58, 8.71, 7.21], [6.41, 7.65, 7.04], [10.64, 6.24, 11.47], [11.63, 10.21, 2.3], [9.6, 4.09, 5.64], [7.29, 9.22, 10.77], [7.83, 5.32, 7.26], [4.85, 0.45, 4.15], [11.42, 10.23, 4.62], [8.64, 5.36, 9.53], [7.54, 5.62, 1.79], [8.15, 6.84, 3.84], [0.15, 6.12, 12.69], [5.87, 4.04, 1.21], [11.45, 6.04, 1.72], [8.65, 7.47, 0.68], [10.09, 6.67, 6.04], [6.4, 11.45, 11.23], [5.89, 6.02, 5.07], [1.55, 7.15, 10.86], [6.69, 7.3, 9.5], [6.0, 10.45, 9.47], [10.06, 4.55, 7.8]], "Si": [[10.07, 10.22, 9.7], [7.14, 7.75, 10.84], [5.35, 8.4, 3.43], [11.71, 3.3, 0.19], [12.62, 1.4, 5.38], [11.54, 1.07, 8.54], [4.05, 1.48, 4.88], [1.98, 1.0, 0.14], [3.98, 10.28, 6.05], [7.32, 8.66, 6.42], [12.76, 8.77, 6.03], [3.12, 10.17, 0.5], [0.21, 4.8, 4.32], [4.85, 6.92, 1.72], [10.4, 3.22, 11.01], [7.35, 1.73, 6.29], [8.68, 9.78, 2.9], [7.14, 2.06, 12.18], [1.19, 11.91, 3.33], [8.64, 4.58, 8.27], [11.41, 7.45, 2.19], [1.58, 0.91, 10.69], [11.83, 11.57, 8.86], [9.82, 3.78, 1.52], [9.59, 11.88, 6.49], [3.9, 8.85, 11.55], [12.49, 5.21, 7.82], [10.86, 12.74, 0.48], [0.47, 4.78, 12.15], [9.98, 2.19, 3.2], [3.09, 10.81, 3.95], [3.75, 8.07, 5.23], [5.19, 4.32, 9.57], [6.46, 11.53, 8.56], [2.6, 6.31, 1.89], [0.63, 1.41, 3.19], [8.77, 11.86, 8.72], [6.37, 4.74, 4.47], [12.21, 10.9, 12.53], [1.67, 6.5, 7.96], [1.68, 8.79, 4.33], [4.16, 4.2, 7.43], [7.58, 8.18, 4.17], [2.21, 2.82, 7.54], [12.64, 1.38, 1.01], [7.56, 12.29, 5.32], [9.58, 8.57, 1.08], [6.12, 2.22, 9.99], [11.16, 8.27, 8.82], [10.61, 1.16, 6.41], [4.64, 10.34, 2.28], [4.09, 5.47, 11.28], [6.23, 10.72, 6.41], [2.34, 11.52, 7.17], [5.35, 7.2, 12.27], [5.65, 1.68, 1.21], [4.99, 0.52, 8.81], [3.7, 12.25, 12.54], [9.25, 2.68, 5.33], [7.93, 2.35, 8.53], [3.37, 0.82, 7.05], [0.58, 12.0, 5.66], [3.44, 12.43, 10.26], [3.2, 5.99, 6.17], [0.67, 8.63, 8.23], [2.08, 10.32, 9.22], [7.28, 11.52, 12.43], [0.58, 2.4, 9.24], [3.97, 8.92, 9.32], [2.76, 6.89, 10.01], [9.54, 1.19, 9.79], [7.74, 11.95, 2.98], [5.95, 12.16, 1.46], [5.48, 3.05, 5.79], [11.31, 7.03, 6.84], [3.41, 2.57, 1.14], [12.28, 4.32, 10.02], [2.69, 4.63, 0.16], [8.88, 0.4, 11.97], [6.19, 5.12, 2.18], [9.91, 12.77, 2.62], [0.96, 10.32, 1.42], [10.74, 10.73, 3.39], [11.34, 7.47, 10.99], [0.37, 3.52, 6.26], [2.46, 5.05, 3.96], [0.9, 8.08, 2.23], [2.64, 2.68, 3.39], [11.7, 10.77, 6.64], [10.53, 9.43, 11.92], [8.54, 3.93, 12.32], [0.58, 11.58, 10.59]]}}, "density": {"method": "It's an input.", "g_per_cm3": 2.07}, "pressure": {"method": "The static pressure at that density, in r²SCAN+rVV10 by our DFT code.", "known_error": "It was within 1.5 GPa of VASP's in 19 films. It depends on the quench, and isn't a prediction of a deposited film's stress.", "gpa": 0.9}, "thermal_conductivity": {"method": "Calculated by the harmonic theory of Allen and Feldman, in r²SCAN+rVV10 without spin, by our plane-wave PAW DFT code. That relaxed the cell's atoms again at its volume, to 0.003 eV/Å, and found its force constants by perturbation theory, at 500 eV and the k-point (¼, ¼, ¼). They were interpolated to 4×4×4 wavevectors. The long-ranged forces of the Born charges are left out in this cell, where the filled and empty levels at that k-point, which may be a defect's, lie within 0.5 eV, and the levels there are smeared by 0.05 eV. A mode's diffusivity sums its couplings to the others by the heat flux, and we gave that sum's delta function a Gaussian's standard deviation of 1 meV, which is four spacings of the lower half of the modes. The modes have Bose–Einstein statistics, and the structure is frozen at every temperature. Anharmonicity, the long free paths of sound waves, any electrons' heat and a film's interfaces are left out.", "known_error": "It failed its check, and can read far too low. For 17 films of silicon nitride, silicon and carbon at room temperature, it gave a median 0.7 of the measured value, and 0.4 to 1.0 for eight in ten. It told them apart no better than one constant does. Hydrogenated silicon came out at a third of the measured value, and a bulk diamond-like carbon at under a tenth. Three carbon films read 0.8 to 1.5 at room temperature, and 0.4 to 0.9 at 100 K.", "at_300_k_w_per_m_k": 0.54, "along_x_y_and_z_at_300_k_w_per_m_k": [0.506, 0.494, 0.619], "by_temperature_w_per_m_k": {"100 K": 0.343, "150 K": 0.435, "200 K": 0.488, "250 K": 0.52, "300 K": 0.54, "400 K": 0.562, "500 K": 0.574, "600 K": 0.58}}, "run_times": ["r²SCAN+rVV10 relaxation, perturbation theory and Allen–Feldman sums in our DFT code (126 atoms): 2,170 s on 16 vCPUs (AMD EPYC)."]}